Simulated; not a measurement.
{"formula": "TaTeO5", "space_group": "P1", "property": "effective masses", "method": {"name": "r²SCAN without spin–orbit coupling or phonons, as the bare bands' conductivity masses, averaged over each edge's carriers at 300 K", "program": "The DFT code and BoltzTraP2 26.3.1", "known_error": "In our tests against HSE06 with spin–orbit coupling, r²SCAN's mean masses were 8% off for the electrons of 12 semiconductors and 13% off for the holes of nine, which were mostly too light."}, "notes": ["A carrier's mass is the harmonic mean over directions.", "The distance to the next band is the least at one k-point, among the states within 0.1 eV of the edge.", "Spin–orbit coupling on its heavy atoms can change the masses markedly.", "Coordinates of k are in the reciprocal axes of the conventional cell.", "The remaining notes are on the crystal's structure and ground state.", "The gap in r²SCAN is typically 20 to 30% too narrow, by our tests."], "structure": {"cell": {"a": 4.83, "b": 5.51, "c": 7.335, "alpha": 69.7, "beta": 73.77, "gamma": 76.38}, "sites": [["Ta", "1a", 0, 0, 0], ["Ta", "1a", 0.0314, 1.002, 0.5026], ["Te", "1a", 0.4866, 0.5218, 0.7205], ["Te", "1a", 0.5301, 0.506, 0.2197], ["O", "1a", 0.1669, 0.6626, 0.1496], ["O", "1a", 0.1944, 0.8272, 0.7694], ["O", "1a", 0.206, 0.2958, 0.8259], ["O", "1a", 0.3372, 0.2081, 0.3904], ["O", "1a", 0.3469, 0.6736, 0.4727], ["O", "1a", 0.6279, 0.3913, 0.9635], ["O", "1a", 0.6537, 0.8955, 0.0303], ["O", "1a", 0.7609, 0.7517, 0.6135], ["O", "1a", 0.7664, 0.2618, 0.6134], ["O", "1a", 0.9585, 0.0853, 0.2426]], "relaxed_in": "r²SCAN", "starting_structure": "a calculated one from the Alexandria database"}, "values": {"electron_mass_mₑ": 1.1, "electron_masses_by_direction_mₑ": {"at 20° from b": 0.84, "at 17° from [11−1]": 1.2, "at 15° from [101]": 1.8}, "electron_density_of_states_mass_mₑ": 1.8, "effective_density_of_conduction_states_at_300_K_per_cm3": 6.1e+19, "conduction_bottom_at": "near k = (0.45, 0.38, 0.66)", "distance_to_the_next_conduction_band_eV": 0.93, "hole_mass_mₑ": 2.3, "hole_masses_by_direction_mₑ": {"at 24° from [1−1−1]": 1.1, "at 8° from [11−1]": 4.1, "at 23° from a": 9.4}, "hole_density_of_states_mass_mₑ": 4.8, "effective_density_of_valence_states_at_300_K_per_cm3": 2.7e+20, "valence_top_at": "near k = (0.45, 0.38, 0.66)", "distance_to_the_next_valence_band_eV": 0.57}, "ground_state": {"method": "r²SCAN", "program": "dft", "energy_above_hull_meV_per_atom": 64, "magnetic_order": "none"}, "run_times": {"this_property": ["r²SCAN single point with band energies, 5 runs (14 atoms, 60 k-points): from 10 s (bands at 273 k-points) to 28 s (bands at 320 k-points) on 16 vCPUs (AMD EPYC), summing to 89 s.", "r²SCAN single point with band energies (14 atoms, 60 k-points, bands at 2 k-points): 14 s on 4 vCPUs (AMD EPYC).", "BoltzTraP2, band interpolation and Boltzmann transport (14 atoms, 3 bands, 677 irreducible k-points): 12 s on 4 vCPUs (Intel Xeon).", "Together these used 25 vCPU-minutes."]}}